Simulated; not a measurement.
{"formula": "YCo3Si7", "space_group": "R-3c", "property": "plasma frequency and Fermi velocity", "method": {"name": "r²SCAN", "program": "The DFT code and BoltzTraP2 26.3.1", "known_error": "In our tests on 28 metals, its plasma frequencies missed the measured ones by 13% in the median and were mostly too high, most of all in the magnets Fe and FeSn, at 1.7 and 2.6 times the measured."}, "notes": ["BoltzTraP2 interpolated the bands from 85 irreducible k-points. The sums over the Fermi surface are at 300 K, without spin–orbit coupling. The plasma frequency is Drude's, unscreened. All electrons are taken to have one mean free path λ, which isn't calculated. Correlations that make electrons heavier are left out.", "The remaining notes are on the crystal's structure and ground state.", "r²SCAN puts the magnetic metals Cr, Fe and Co too low in energy beside many of their compounds, so one that has been made can seem unstable, most of all where that element is among its competing phases."], "values": {"plasma_frequency_eV": 2.03, "rms_fermi_velocity_1e5_m_per_s": 3.49, "resistivity_times_mean_free_path_1e-16_ohm_m2": 47.5, "lowest_plasma_frequency_eV": 1.43, "highest_plasma_frequency_eV": 2.27, "resistivity_times_mean_free_path_along_best_axis_1e-16_ohm_m2": 38.0, "resistivity_times_mean_free_path_along_worst_axis_1e-16_ohm_m2": 94.6}, "structure": {"cell": {"a": 7.295, "c": 18.954}, "sites": [["Y", "6b", 0, 0, 0], ["Co", "18e", 0.3199, 0, 0.25], ["Si", "6a", 0, 0, 0.25], ["Si", "36f", 0.0116, 0.2083, 0.1372]], "relaxed_in": "r²SCAN", "starting_structure": "a guess, made by putting other elements into a known structure and scaling its cell"}, "ground_state": {"method": "r²SCAN", "program": "dft", "energy_above_hull_meV_per_atom": 56, "magnetic_order": "none"}, "notes_on_the_results": {"notes": ["The plasma frequency is 2.27 eV in the ab plane and 1.43 along c, with a root mean square of 2.03. On their own k-mesh, these sums have 0.17 states per eV and atom at the Fermi level.", "The resistivity times λ is 38.0 × 10⁻¹⁶ Ω m² in the ab plane and 94.6 along c, with a harmonic mean of 47.5."]}, "run_times": {"this_property": ["r²SCAN single point with band energies, 3 runs (22 atoms, 196 k-points): from 12 s (bands at 40 k-points) to 39 s (bands at 320 k-points) on 16 vCPUs, summing to 63 s.", "BoltzTraP2, band interpolation and Boltzmann transport, 2 runs (22 atoms, 6 bands): 4 s (40 irreducible k-points) and 4 s (85 irreducible k-points) on 4 vCPUs (AMD EPYC).", "Together these used 17 vCPU-minutes."]}}